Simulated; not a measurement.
{"material": "amorphous SiO₂/largely crystalline HfO₂ with an oxide layer of 75% Te and 25% Dy", "family": "dipole layers between amorphous silica and largely crystalline hafnia", "design": {"dopant": "Te", "codopant": "Dy", "share": 25}, "added_cations_1e14_per_cm2": {"Dy": 1.81, "Te": 5.44}, "method": "Learned potentials made this structure. NEP89 quenched the two films, and PET-MAD relaxed them, and then, with every mass set to 25 u, melted the middle of the stack at 5000 K, held it at 3200 K for 4.5 ps, cooled it to 1400 K in 9 ps and then to 100 K, and relaxed it. r²SCAN in our DFT code at 500 eV (PAW, Γ point, dipole correction) then relaxed it for up to 12 steps, towards 0.12 eV/Å. Atoms tagged 0 stayed where the potentials put them, and those tagged 2 moved as one body. The undoped stacks' and crystalline oxides' values were calculated beforehand in our DFT code, with the same PAW files. A threshold shift is the vacuum step of a blank, which is the same stack with a layer of HfO₂, less this stack's. The learned potential is poor for open 4f shells, so it melted Y in place of Dy, and only the DFT relaxation tells the two apart. There Dy is trivalent, with its 4f electrons held in the core, so their levels are left out of the gap.", "check_against_measurements": "This method missed its check: for six elements, differences between mean shifts were 0.32 V off, where 0.25 was allowed and predicting no change gives 0.44. That supports a large change's direction, and not its size. The other quantities are unchecked. Measured with Dy alone, in other stacks: about −0.25 V from a 1 nm cap, of which an unknown share reached the interface (Van Elshocht et al., Journal of Vacuum Science and Technology B 27, 209, 2009). No measured shift was compared for Te.", "limits": "There is no silicon channel, gate metal or fixed charge, and the layer was put at the interface by hand. The potentials have no explicit long-range electrostatics. PET-MAD's energies favour large dipoles more than r²SCAN's do, so it probably exaggerates differences between layers. The slab's free faces can set its gap. The melt's height is fixed by an assumed volume for each oxide, which the added thickness mostly repeats.", "note": "This is one small glass. Its step scatters from glass to glass by 0.6 to 1.2 V, depending on the layer, so only the mean of many is a prediction. A state's shares are as our DFT code divides it among the atoms, and another division would give other shares.", "caution": "Some of these results are doubtful; see the notes after them.", "zero_of_the_shifts": "The blank only adds HfO₂ to HfO₂, which should shift nothing, yet its vacuum step lies 0.26 ± 0.05 V from that of the stack with no layer, for an unknown cause. So the zero of these shifts is unsure by about that much, and those from the blank were mostly more negative than the measured ones.", "threshold_shift_of_all_cells_V": {"mean": -0.775, "standard_error": 0.076, "cells": 127, "mean_from_the_stack_with_no_layer": -0.503}, "r2SCAN": {"vacuum_step_hafnia_less_silica_eV": -1.451, "slab_gap_eV": 3.278, "highest_filled_state_shares": {"O": 0.88, "Si": 0.01, "Hf": 0.0, "Dy": 0.0, "Te": 0.11}, "lowest_empty_state_shares": {"O": 0.44, "Si": 0.02, "Hf": 0.08, "Dy": 0.0, "Te": 0.47}, "threshold_shift_V": 0.082, "largest_force_left_eV_per_angstrom": 0.477, "dopants": {"Dy": {"effective_coordination_number": 4.9, "oxygen_bond_angstrom": 2.231, "share_of_its_oxygens_on_Si": 0.5, "share_of_its_oxygens_on_Hf": 0.3}, "Te": {"effective_coordination_number": 3.04, "oxygen_bond_angstrom": 1.899, "share_of_its_oxygens_on_Si": 0.5, "share_of_its_oxygens_on_Hf": 0.33}}, "Si_O_Si_bridges": 38, "oxygens_on_one_Si": 20, "O_O_bonds": 0}, "structure_from_the_learned_potentials": {"cell_angstrom": [10.5, 10.5, 30.0], "elements": "O O Si O O O O Si Si O O Si O O O Si O O Si Si Si O O Si O O O Si O O Si Si O O O O O Si Si O O O Si Si O O Si O O Si O O O O O O O O O Si O Si Si O O O O Si Si O O Si Hf O O O Hf Hf O O O Hf O Hf O Hf Hf O O Hf Hf O O O O Hf O O O O Hf Hf O Hf Hf O O O O O O O O O Hf Hf Hf Hf O O O O O Hf O O Hf O O O O Hf O O O Hf Hf O O O Hf O O O O O O O O Dy Te Te O O Te O O O O Dy Te O O O Te O Te", "tags": "10001011101011000110110111110011001110110101000100010101111001010000100011221212111121222222212221121212211211221112122212211111111212221122122111111111111111111111111", "positions_angstrom": [[8.389, 3.705, 9.533], [0.514, 7.755, 8.088], [7.578, 5.099, 6.127], [5.448, 2.96, 7.481], [5.446, 6.539, 13.834], [6.96, 9.418, 5.91], [3.323, 9.766, 16.248], [8.376, 4.689, 14.954], [2.675, 0.529, 9.561], [1.35, 4.02, 5.542], [1.367, 9.404, 12.714], [0.034, 3.964, 6.527], [1.335, 1.408, 9.915], [7.866, 2.11, 12.974], [3.249, 5.728, 5.773], [6.077, 6.374, 8.38], [7.47, 6.648, 5.553], [9.788, 6.234, 9.782], [1.022, 2.398, 11.148], [3.808, 7.034, 6.537], [5.245, 4.844, 10.847], [0.517, 3.861, 10.709], [5.039, 7.69, 5.708], [8.093, 8.751, 11.606], [9.599, 3.931, 14.015], [8.056, 9.31, 10.061], [2.4, 2.571, 12.001], [6.755, 6.191, 12.912], [6.71, 7.757, 7.813], [0.316, 5.029, 7.718], [7.942, 0.303, 9.324], [2.944, 9.738, 12.418], [4.504, 6.445, 7.911], [2.979, 3.756, 7.614], [1.52, 2.428, 14.585], [3.169, 10.484, 10.993], [7.968, 5.887, 13.922], [4.164, 3.02, 8.438], [0.411, 8.08, 12.935], [9.584, 8.395, 12.073], [4.05, 3.232, 5.29], [1.98, 6.185, 9.429], [5.555, 2.891, 5.874], [6.654, 5.461, 20.188], [9.461, 0.794, 8.721], [3.743, 1.508, 8.846], [9.966, 0.881, 7.191], [7.454, 1.26, 10.537], [0.534, 10.145, 6.879], [2.902, 4.169, 6.022], [2.411, 9.718, 8.618], [5.848, 6.104, 9.955], [6.595, 4.036, 5.362], [3.946, 5.128, 11.762], [0.008, 2.388, 6.914], [7.164, 7.458, 11.967], [6.456, 4.853, 11.993], [6.268, 4.082, 19.405], [3.781, 8.408, 12.378], [0.559, 6.25, 8.729], [9.084, 4.483, 5.961], [7.109, 0.99, 12.074], [1.488, 8.949, 7.532], [4.77, 3.699, 9.81], [8.576, 0.774, 6.381], [6.12, 1.372, 5.699], [6.996, 5.216, 7.662], [7.029, 0.372, 6.635], [4.704, 1.232, 13.745], [2.605, 8.134, 6.646], [6.599, 0.377, 8.26], [6.583, 7.89, 6.189], [4.951, 0.197, 16.987], [8.232, 0.326, 18.987], [6.539, 5.532, 24.702], [1.62, 0.284, 22.896], [4.518, 3.59, 20.63], [2.731, 9.031, 23.178], [3.082, 7.346, 18.964], [9.397, 3.782, 22.698], [3.543, 4.878, 15.288], [2.108, 0.754, 15.8], [0.01, 7.86, 14.532], [2.046, 5.454, 19.113], [4.096, 2.034, 24.666], [2.092, 9.16, 18.727], [0.144, 0.28, 24.283], [4.15, 0.285, 22.702], [9.345, 2.034, 24.658], [2.734, 2.034, 23.187], [7.981, 5.531, 23.174], [9.344, 5.536, 24.654], [6.54, 9.027, 24.703], [0.88, 6.257, 17.717], [1.288, 2.032, 24.71], [5.395, 0.278, 24.287], [4.147, 3.781, 22.703], [0.233, 5.252, 20.033], [8.08, 5.309, 20.935], [6.866, 3.779, 22.895], [4.405, 0.203, 20.67], [5.394, 7.279, 24.28], [7.242, 3.615, 15.263], [5.395, 3.78, 24.288], [7.982, 2.031, 23.18], [6.09, 1.86, 17.58], [3.197, 2.013, 21.082], [1.617, 3.782, 22.897], [1.128, 0.848, 17.585], [8.282, 9.165, 20.983], [9.394, 7.28, 22.691], [6.867, 0.28, 22.893], [5.595, 9.08, 20.446], [5.402, 5.471, 21.23], [9.647, 3.723, 20.625], [0.142, 3.782, 24.286], [4.357, 7.323, 20.622], [2.731, 5.533, 23.18], [1.286, 5.534, 24.704], [9.398, 0.285, 22.695], [1.106, 3.726, 18.06], [4.145, 7.279, 22.696], [6.539, 2.028, 24.707], [7.291, 2.195, 19.119], [6.247, 6.866, 19.466], [9.049, 5.315, 16.255], [9.535, 0.185, 20.554], [8.333, 2.055, 21.019], [6.224, 9.344, 17.625], [0.998, 8.716, 17.081], [5.529, 1.142, 12.373], [0.142, 7.281, 24.278], [2.903, 5.67, 21.013], [1.614, 7.282, 22.886], [4.097, 9.03, 24.653], [7.981, 9.03, 23.172], [9.595, 5.679, 18.104], [8.682, 7.393, 18.46], [6.865, 7.281, 22.885], [1.288, 9.028, 24.703], [7.309, 8.694, 19.181], [9.346, 9.032, 24.648], [4.095, 5.534, 24.658], [3.512, 1.915, 16.612], [1.132, 6.741, 12.485], [8.746, 3.691, 18.82], [3.54, 4.066, 18.994], [3.07, 9.032, 20.991], [5.672, 5.634, 16.588], [2.829, 6.823, 11.211], [4.488, 6.52, 15.495], [9.557, 2.043, 13.871], [3.334, 0.332, 13.629], [7.592, 10.009, 12.53], [1.826, 2.181, 18.809], [5.518, 0.887, 15.076], [0.209, 10.491, 15.175], [4.235, 2.823, 13.95], [0.293, 2.05, 20.133], [5.28, 3.381, 16.152], [10.018, 8.952, 16.002], [0.61, 9.707, 19.85], [3.672, 10.484, 18.782], [10.373, 1.758, 12.168], [2.541, 3.721, 13.575], [5.66, 1.802, 20.35], [9.208, 4.686, 10.775]]}, "structure_after_r2SCAN": {"cell_angstrom": [10.5, 10.5, 30.0], "elements": "O O Si O O O O Si Si O O Si O O O Si O O Si Si Si O O Si O O O Si O O Si Si O O O O O Si Si O O O Si Si O O Si O O Si O O O O O O O O O Si O Si Si O O O O Si Si O O Si Hf O O O Hf Hf O O O Hf O Hf O Hf Hf O O Hf Hf O O O O Hf O O O O Hf Hf O Hf Hf O O O O O O O O O Hf Hf Hf Hf O O O O O Hf O O Hf O O O O Hf O O O Hf Hf O O O Hf O O O O O O O O Dy Te Te O O Te O O O O Dy Te O O O Te O Te", "tags": "10001011101011000110110111110011001110110101000100010101111001010000100011221212111121222222212221121212211211221112122212211111111212221122122111111111111111111111111", "positions_angstrom": [[8.569, 3.622, 9.202], [0.514, 7.755, 8.088], [7.578, 5.099, 6.127], [5.448, 2.96, 7.481], [5.652, 6.607, 13.679], [6.96, 9.418, 5.91], [3.673, 9.838, 16.312], [8.679, 4.937, 14.922], [2.736, 0.489, 9.581], [1.35, 4.02, 5.542], [1.514, 9.49, 12.531], [0.034, 3.964, 6.527], [1.371, 1.255, 10.045], [7.928, 2.099, 13.025], [3.249, 5.728, 5.773], [6.077, 6.374, 8.38], [7.47, 6.648, 5.553], [9.802, 6.167, 9.795], [1.089, 2.37, 11.176], [3.808, 7.034, 6.537], [5.312, 4.826, 10.843], [0.566, 3.769, 10.578], [5.039, 7.69, 5.708], [8.224, 8.763, 11.491], [9.719, 4.033, 13.917], [8.077, 9.328, 9.971], [2.5, 2.608, 11.936], [6.948, 6.209, 12.788], [6.71, 7.757, 7.813], [0.316, 5.029, 7.718], [7.957, 0.329, 9.294], [3.118, 9.744, 12.368], [4.504, 6.445, 7.911], [2.979, 3.756, 7.614], [1.775, 2.524, 14.549], [3.419, 10.389, 10.914], [8.174, 6.008, 13.801], [4.164, 3.02, 8.438], [0.568, 8.165, 12.745], [9.75, 8.452, 11.867], [4.05, 3.232, 5.29], [1.994, 6.21, 9.414], [5.555, 2.891, 5.874], [7.387, 5.712, 19.827], [9.461, 0.794, 8.721], [3.743, 1.508, 8.846], [9.966, 0.881, 7.191], [7.611, 1.309, 10.532], [0.534, 10.145, 6.879], [2.902, 4.169, 6.022], [2.411, 9.718, 8.618], [5.822, 6.125, 9.953], [6.595, 4.036, 5.362], [4.033, 5.144, 11.767], [0.008, 2.388, 6.914], [7.338, 7.442, 11.803], [6.577, 4.841, 11.923], [6.947, 4.367, 18.992], [3.902, 8.383, 12.482], [0.559, 6.25, 8.729], [9.084, 4.483, 5.961], [7.237, 0.982, 12.053], [1.488, 8.949, 7.532], [4.815, 3.693, 9.804], [8.576, 0.774, 6.381], [6.12, 1.372, 5.699], [6.996, 5.216, 7.662], [7.029, 0.372, 6.635], [4.865, 1.311, 13.607], [2.605, 8.134, 6.646], [6.599, 0.377, 8.26], [6.583, 7.89, 6.189], [5.436, 0.416, 16.774], [8.948, 0.584, 18.605], [7.316, 5.756, 24.356], [2.397, 0.508, 22.55], [5.187, 3.883, 20.271], [3.508, 9.255, 22.832], [3.892, 7.563, 18.698], [10.174, 4.006, 22.351], [3.817, 5.005, 15.108], [2.346, 0.771, 15.578], [0.141, 8.038, 14.35], [2.812, 5.715, 18.803], [4.874, 2.258, 24.32], [2.719, 9.184, 18.173], [0.922, 0.504, 23.937], [4.927, 0.509, 22.356], [10.122, 2.258, 24.311], [3.511, 2.258, 22.84], [8.758, 5.755, 22.828], [10.121, 5.76, 24.307], [7.317, 9.251, 24.356], [1.655, 6.889, 17.579], [2.065, 2.256, 24.364], [6.172, 0.502, 23.941], [4.924, 4.005, 22.356], [0.955, 5.506, 19.67], [8.811, 5.538, 20.567], [7.643, 4.003, 22.549], [5.051, 0.487, 20.327], [6.171, 7.503, 23.934], [7.519, 4.014, 15.523], [6.172, 4.004, 23.942], [8.76, 2.255, 22.834], [6.528, 2.067, 17.382], [3.902, 2.28, 20.712], [2.394, 4.006, 22.55], [1.316, 1.365, 17.205], [9.044, 9.42, 20.604], [10.172, 7.504, 22.345], [7.644, 0.504, 22.546], [6.333, 9.381, 20.084], [6.151, 5.719, 20.876], [10.35, 3.964, 20.258], [0.919, 4.006, 23.939], [5.177, 7.65, 20.302], [3.508, 5.757, 22.834], [2.064, 5.758, 24.358], [10.176, 0.509, 22.349], [1.825, 4.13, 17.701], [4.922, 7.503, 22.35], [7.317, 2.252, 24.36], [7.951, 2.433, 18.778], [7.043, 7.149, 19.148], [9.645, 5.647, 16.016], [10.301, 0.429, 20.162], [9.039, 2.29, 20.646], [6.845, 9.655, 17.322], [1.375, 9.302, 16.545], [5.639, 1.128, 12.216], [0.919, 7.505, 23.931], [3.675, 5.709, 20.645], [2.391, 7.506, 22.539], [4.874, 9.254, 24.306], [8.758, 9.254, 22.826], [10.368, 6.037, 17.799], [9.415, 7.744, 18.022], [7.642, 7.505, 22.539], [2.066, 9.252, 24.356], [8.002, 9.025, 18.828], [10.123, 9.256, 24.302], [4.872, 5.758, 24.312], [3.842, 2.014, 16.403], [1.335, 6.839, 12.352], [9.437, 3.937, 18.473], [4.334, 4.312, 18.475], [3.873, 9.237, 20.757], [5.667, 6.155, 16.493], [3.029, 6.87, 11.084], [4.54, 6.753, 15.194], [9.616, 2.157, 13.932], [3.477, 0.381, 13.566], [7.741, 9.995, 12.466], [2.415, 2.444, 18.297], [5.771, 0.823, 14.823], [0.403, 10.726, 14.733], [4.426, 2.887, 13.764], [0.998, 2.322, 19.781], [5.488, 3.852, 16.419], [10.217, 9.263, 15.712], [1.332, 9.923, 19.373], [4.186, 10.67, 18.55], [10.457, 1.835, 12.268], [2.735, 3.782, 13.49], [6.366, 2.092, 20.066], [9.242, 4.504, 10.588]]}, "notes_on_the_results": {"known_limit": "Where our DFT code holds a lanthanide's 4f shell in the core, it uses pslibrary's PAW files with an added f projector. That projector was set by agreement with VASP, so a repeat in VASP isn't wholly independent. "}, "run_times": ["melt and quench of 2 cells with the learned potential PET-MAD, 64 runs (167 atoms): 2,079 to 9,464 s each on 4 vCPUs (AMD EPYC, Intel Xeon).", "r²SCAN relaxation in our DFT code, 127 runs (167 atoms): 166 to 764 s each on 16 vCPUs (AMD EPYC, Intel Xeon).", "HSE06 single point in our DFT code, 4 runs (167 atoms): 463 to 773 s each on 16 vCPUs (AMD EPYC)."]}